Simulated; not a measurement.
{"step": "CH2CC* → CHCC* + H*", "face": "Mo(111)", "about": "Part of a network of reactions for the thermal atomic layer deposition of Mo on itself. The slab was cut from the crystal at rev-vdW-DF2's lattice (a = 3.149 Å), and is 9.7 Å thick, with its lowest 50% of atoms held. In rev-vdW-DF2 its surface energy is 8% above that of the lowest face that was tried, (110). In rev-vdW-DF2's tests of this slab with Cl, CO and an adatom, a finer k-mesh than the energies' moved an energy of adsorption by up to 0.03 eV (1.5%), a wider cell (where the site was the same) by 0.010 eV (0.6%), and more held layers by 0.06 eV (3.7%), where the percentages are of those energies' mean size.", "method": "Plane-wave PAW DFT in our DFT code. rev-vdW-DF2 made the structures and vibrations, from starts that learned potentials proposed, and r²SCAN+rVV10, optB88-vdW and RPBE are single points on those structures. optB88-vdW is close kin to rev-vdW-DF2, so their agreement shows little, and RPBE has no dispersion, so it binds large fragments too weakly. A star marks what is adsorbed. Each fragment is alone in its cell on a clean face, where a film that grows is crowded and rough. Energies are electronic, with no zero-point energy unless they say so. The slab is Mo84, with its lowest 42 atoms held, in a cell of 1.20 nm² by 25 Å, with a dipole correction. Its k-mesh is 2×2 shifted for structures and 3×3 shifted for energies, which are extrapolated from a Gaussian smearing of 0.2 eV. Each energy had a search for lower electronic states. rev-vdW-DF2's also tested for a magnet, and the other methods have spin only where it found one. Wavenumbers are with the slab held still, so by the reduced mass the stretch of a bond to one of its atoms is too low, by up to about half where that atom is much the lighter. Reactants and products are each at their lowest found, and apart, from runs that aren't among those timed here. Atoms count as bonded within 1.22 times the sum of their covalent radii plus 0.1 Å, and hollows of different stacking aren't told apart.", "search": "The learned potential PET-MAD began 18 scans and 40 guesses with the bonds half made, and refined the lowest, which it also tried at 24 other places. Another learned potential climbed from 32 copies of the lowest tops. DFT tried 3 of the lowest paths, and a lower one may exist. Moves between sites and conformers are taken to be faster than the step. One calculator jumped between all these structures, which is the likely cause of any warning on its trajectory's energy.", "known_errors": ["Against 15 barriers of small molecules on Ru, Rh, Ir and NiAl, derived from measurements (three are those of functionals that match molecular beams, one of them RPBE), the mean absolute error was 0.41 eV (46% of the mean size) in rev-vdW-DF2, 0.50 (55%) in r²SCAN+rVV10, 0.35 (39%) in optB88-vdW and 0.16 (18%) in RPBE. On average rev-vdW-DF2 put the 7 from the gas 0.56 eV (77%) too low, the 5 splittings on the surface 0.29 eV (31%) too low and the 3 recombinations 0.28 eV (22%) too high. In rev-vdW-DF2, 29 differences between them of over 0.2 eV (0.87 on average) were 58% off, and 86% had the right sign. So rev-vdW-DF2 missed our pass mark (0.2 eV and 25%, with differences under 50% off and 85% right in sign). RPBE met it. Trends between faces are barely tested. No measured case had a halogen, a precursor or a large ligand, or was on Mo or a silicide.", "A random 162 steps were searched again on PET-MAD alone, about three times as hard and from another seed. In rev-vdW-DF2 its top was over 0.1 eV lower (about 14% of a typical barrier) in 24, and that much higher in 11. Only 10 of the lower ones were converged saddles that lead to the products, and those were at most 0.5 eV lower.", "As a test of the program alone, VASP made r²SCAN+rVV10 single points on the same structures for 1099 steps of smaller fragments without spin. Its barriers differed from our DFT code's by a mean 0.004 eV (0.6% of their mean size), and by at most 0.03."], "outcome": "The top is a saddle that was converged on DFT's forces, with a negative curvature along its mode. DFT relaxations from its two sides gave the structures before and after it. Those could stop at 0.05 eV/Å, so either may be a shelf and no true minimum.", "top_above_the_reactants_eV": {"rev-vdW-DF2": 0.7, "r²SCAN+rVV10": 0.71, "optB88-vdW": 0.78, "RPBE": 0.79, "range": "0.09 eV, 12% of their mean size (0.08 eV without RPBE)"}, "reaction_energy_eV": {"rev-vdW-DF2": -0.01, "r²SCAN+rVV10": -0.11, "optB88-vdW": 0.02, "RPBE": 0.06, "range": "0.17 eV, of values near zero (0.13 eV without RPBE)", "signs": "differ, but only by RPBE's"}, "rates": {"about": "By transition-state theory, at kT/h over the highest in free energy of the top and the two sides, with no tunnelling, diffusion or count of equivalent paths. Where two fragments meet, a constant is per site, and is to be multiplied by both coverages. The adsorbate's atoms vibrate harmonically on a rigid slab, with imaginary modes and those under 50 cm⁻¹ raised to that, which understates the entropy of what is loosely bound.", "°C": [200, 300, 400], "forward": {"rev-vdW-DF2_zero_point_change_to_the_top_eV": -0.15, "rev-vdW-DF2_prefactor_over_the_top_at_300_°C_per_s": "7.6e+12", "log10_rate_constant_per_s": {"rev-vdW-DF2": [6.9, 8.0, 8.8], "r²SCAN+rVV10": [6.9, 8.0, 8.8], "optB88-vdW": [6.1, 7.4, 8.2], "RPBE": [6.0, 7.2, 8.1], "range": [0.9, 0.8, 0.7], "range_without_RPBE": [0.8, 0.6, 0.6]}}, "backward": {"rev-vdW-DF2_zero_point_change_to_the_top_eV": 0.0, "rev-vdW-DF2_prefactor_over_the_top_at_300_°C_per_s": "4.2e+12", "log10_rate_constant_per_s": {"rev-vdW-DF2": [5.1, 6.4, 7.3], "r²SCAN+rVV10": [3.9, 5.5, 6.5], "optB88-vdW": [4.6, 6.0, 7.0], "RPBE": [4.8, 6.2, 7.2], "range": [1.2, 0.9, 0.8], "range_without_RPBE": [1.2, 0.9, 0.8]}}}, "in_rev-vdW-DF2": {"apart": {"CH2CC*": "C to 4 Mo (×2); C to 1 Mo", "CHCC*": "C to 4 Mo (×2); C to 2 Mo", "H*": "H to 2 Mo"}, "along_the_path": {"before": {"eV_against_the_top_on_the_structures_mesh": -0.7, "parting_C3–H5_Å": 1.1, "bonded": "C to 4 Mo (×2); C to 1 Mo"}, "top": {"eV_against_the_top_on_the_structures_mesh": 0.0, "parting_C3–H5_Å": 1.5, "bonded": "C to 4 Mo (×2); C to 2 Mo; H to 1 Mo"}, "after": {"eV_against_the_top_on_the_structures_mesh": -0.47, "parting_C3–H5_Å": 2.48, "bonded": "C to 4 Mo (×2); C to 2 Mo; H to 2 Mo"}}, "at_the_top": {"bonds_to_the_slab_Å": {"C1–Mo(s)": [2.16, 2.21, 2.24, 2.29], "C2–Mo(s)": [2.29, 2.29, 2.3, 2.53], "C3–Mo(s)": [2.15, 2.33], "H5–Mo(s)": [1.83]}, "own_bonds_Å": {"C1–C2": 1.41, "C2–C3": 1.42, "C3–H4": 1.1}, "bader_charge_e": -1.84, "bader_charges_e": {"C1": -0.8, "C2": -0.57, "C3": -0.37, "H4": 0.07, "H5": -0.17}, "work_function_eV": {"clean": 4.27, "with_it": 4.16}, "d_band_centre_of_the_bonded_atoms_when_clean_eV": -0.16, "largest_move_of_a_slab_atom_Å": 0.15, "wavenumbers_cm-1": "952i 249 286 350 351 365 458 519 611 820 878 1014 1351 1630 3015", "structure_Å": "C1 0.00 0.00 0.55; C2 1.04 -0.94 0.68; C3 2.11 -1.55 1.41; H4 2.06 -1.70 2.49; H5 2.20 -3.02 1.15; Mo(s) 0.98 -0.16 -1.46; Mo(s) -1.74 0.34 -0.68; Mo(s) 0.10 2.15 0.05; Mo(s) -0.86 -2.07 0.04; Mo(s) 1.79 -2.69 -0.60; Mo(s) 3.46 -0.58 0.06"}}, "run_times": ["a search for a fragment's poses with the learned potential PET-MAD (89 atoms): 477 s on 16 vCPUs (AMD EPYC).", "a search for a step's saddles with the learned potential PET-MAD (89 atoms): 472 s on 16 vCPUs (Intel Xeon).", "rev-vdW-DF2 search for a saddle and its ends in our DFT code, with the learned potential PET-MAD choosing the steps, 2 runs (89 atoms): 794 to 910 s each on 16 vCPUs (AMD EPYC, Intel Xeon).", "rev-vdW-DF2 relaxation of a slab in our DFT code (84 atoms): 71 s on 16 vCPUs (Intel Xeon).", "rev-vdW-DF2 single point on a slab in our DFT code, with a search for lower electronic states, 3 runs (84 to 89 atoms): 55 to 929 s each on 16 vCPUs (AMD EPYC, Intel Xeon).", "r²SCAN+rVV10 single point on a slab in our DFT code, with a search for lower electronic states, 2 runs (84 to 89 atoms): 183 to 417 s each on 16 vCPUs (AMD EPYC, Intel Xeon).", "optB88-vdW single point on a slab in our DFT code, with a search for lower electronic states, 2 runs (84 to 89 atoms): 81 to 102 s each on 16 vCPUs (AMD EPYC, Intel Xeon).", "RPBE single point on a slab in our DFT code, with a search for lower electronic states, 2 runs (84 to 89 atoms): 145 to 168 s each on 16 vCPUs (Intel Xeon).", "searches for saddles and their ends with a learned potential, and not DFT (89 atoms): 21 s on one shared H100.", "rev-vdW-DF2 force constants of an adsorbate by finite differences in our DFT code (89 atoms): 1,155 s on 16 vCPUs (Intel Xeon)."]}